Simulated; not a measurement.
{"formula": "Rb3AgMg2Br9", "space_group": "P-3m1", "property": "band gap", "method": {"name": "HSE06, without phonons or spin–orbit coupling", "program": "dft", "known_error": "In our tests HSE06 and r²SCAN disagreed on which magnets are half-metals, as on Co₂MnSi and Co₂FeSi, and we have no test of one spin's gap against measurement."}, "notes": ["HSE06 exaggerates a metal's splitting of the spins, and can make a half-metal of one that really has no such gap, or no moments.", "The calculation keeps the crystal's symmetry, so it could miss a gap that needs orbitals or charges to order, or atoms to pair.", "The remaining notes are on the crystal's structure and ground state.", "Without a U, r²SCAN+rVV10 can turn an insulating oxide or halide with moments into a metal.", "r²SCAN+rVV10 can give a metal moments that are too large, or that the real one lacks, and can choose the wrong order."], "caution": "The crystal's structure or ground state is in some doubt; see the notes after the results.", "values": {"band_gap_eV": 0.0, "gap_of_one_spin_eV": 3.9, "sizes_of_the_largest_moments_within_atomic_spheres_μB": {"Ag": 0.26}}, "structure": {"cell": {"a": 7.507, "c": 9.284}, "sites": [["Rb", "1a", 0, 0, 0], ["Rb", "2d", "1/3", "2/3", 0.3383], ["Ag", "1b", 0, 0, 0.5], ["Mg", "2d", "1/3", "2/3", 0.8394], ["Br", "3e", 0.5, 0, 0], ["Br", "6i", 0.1704, 0.8296, 0.6676]], "relaxed_in": "r²SCAN+rVV10", "starting_structure": "a calculated one from the Alexandria database"}, "ground_state": {"method": "r²SCAN+rVV10", "program": "dft", "energy_above_hull_meV_per_atom": 57, "band_gap_eV": 0.0, "magnetic_order": "ferromagnetic", "kind_of_order_is_decided_in_this_method": false}, "notes_on_the_results": {"notes": ["It is a half-metal in HSE06: the majority spin has a gap of 3.90 eV, with the Fermi level about 0.4 eV above the gap's lower edge.", "In r²SCAN+rVV10 it is a half-metal too.", "The remaining notes are on the crystal's structure and ground state.", "The magnetic order is undecided, since the lowest states are too close to rank with confidence. The spins lie 7.5 Å or more apart and hardly couple, so they would be paramagnetic at all but the lowest temperatures.", "The Ag ions lie on a symmetry axis and, by a rough count from the net moment, may have their d level partly filled. Uniform strains that split it led to no clearly lower state, but no run started from a Jahn–Teller distortion that alternates from ion to ion. So r²SCAN+rVV10 could have missed a gap that needs such a distortion, or an order of the orbitals or charges.", "The ground state's Fermi level lies about 0.2 eV below a gap of about 3.0 eV, with 1 hole between them for every 15 atoms."]}, "run_times": {"this_property": ["HSE06 single point with band energies (15 atoms, 36 k-points, bands at 4 k-points, spin-polarised): 70 s on 16 vCPUs (Intel Xeon).", "PBEsol+U single point (15 atoms, 9 k-points, spin-polarised): 13 s on 4 vCPUs (Intel Xeon).", "HSE06 single point (15 atoms, 36 k-points, spin-polarised): 28 s on 16 vCPUs (AMD EPYC).", "Together these used 27 vCPU-minutes."]}}